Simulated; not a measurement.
{"formula": "Ag2SnF6", "space_group": "P4_2/mnm", "property": "dielectric response", "method": {"name": "r²SCAN perturbation theory, at 0 K", "program": "dft"}, "notes": ["The indices and the reflectance, at normal incidence, hold well below the gap and above the vibrations, and the polarisability is by Clausius and Mossotti's relation. A single permittivity is a mean over directions, and the single index and the reflectance follow from the mean electronic permittivity. The principal indices are listed lowest first, and the birefringence is their spread.", "Tensors have x along a and y in the plane of a and b, and a Born tensor is that of the atom at its site's listed position, with a row for each direction of the field. An element's sites are numbered in the structure's order.", "The listed frequencies are harmonic, at Γ and transverse, with each degenerate set given once, and a negative one is imaginary. Stability away from Γ wasn't calculated.", "The values leave out spin–orbit coupling.", "The remaining notes are on the crystal's structure and ground state.", "r²SCAN puts Cu's and Ag's filled d levels too high, so such a compound's gap is typically 1 to 2 eV too narrow, and can close."], "structure": {"cell": {"a": 5.289, "c": 10.532}, "sites": [["Ag", "4e", 0, 0, 0.3382], ["Sn", "2a", 0, 0, 0], ["F", "4f", 0.2639, 0.2639, 0], ["F", "8j", 0.3186, 0.3186, 0.3628]], "relaxed_in": "r²SCAN", "starting_structure": "a calculated one from the Alexandria database"}, "values": {"static_permittivity": null, "electronic_permittivity": 2.47, "ionic_permittivity": null, "refractive_index": 1.57, "principal_refractive_indices": [1.567, 1.567, 1.581], "birefringence": 0.014, "reflectance_below_the_gap": 0.049, "electronic_polarisability_Å3_per_formula_unit": 11.6, "static_permittivity_tensor": null, "electronic_permittivity_tensor": [[2.46, 0, 0], [0, 2.46, 0], [0, 0, 2.5]], "born_charges_e": [{"site": "Ag", "mean": 1.36, "tensor": [[1.31, 0.12, 0], [0.12, 1.31, 0], [0, 0, 1.44]]}, {"site": "Sn", "mean": 3.78, "tensor": [[3.72, 0.2, 0], [0.2, 3.72, 0], [0, 0, 3.88]]}, {"site": "F1", "mean": -1.06, "tensor": [[-1.16, -0.52, 0], [-0.52, -1.16, 0], [0, 0, -0.87]]}, {"site": "F2", "mean": -1.09, "tensor": [[-1.01, -0.34, -0.18], [-0.34, -1.01, -0.18], [-0.14, -0.14, -1.25]]}], "infrared_active_frequencies_cm-1": [28, 82, 110, 128, 176, 215, 223, 234, 266, 520, 527, 532], "permittivity_that_each_adds": null, "other_optical_frequencies_cm-1": [-32, -25, 20, 63, 68, 97, 108, 109, 112, 135, 141, 160, 218, 221, 222, 235, 262, 285, 300, 445, 447, 452, 558, 558, 567], "highest_polar_longitudinal_frequency_cm-1": 575}, "ground_state": {"method": "r²SCAN", "program": "dft", "energy_above_hull_meV_per_atom": 9, "magnetic_order": "none"}, "notes_on_the_results": {"notes": ["The static permittivity is too unsure to count as a result. A vibration at Γ is imaginary, at 32i cm⁻¹, so in r²SCAN the crystal would distort, unless zero-point motion or heat holds it. The ions' response holds only at a minimum. Moving the atoms along the vibration at 32i cm⁻¹ would lower the space group to Pnnm. As calculated, the static permittivity would be 6.38 in the plane of a and b and 5.46 along c, with a mean of 6.07.", "The lowest optical vibration's kinetic energy is 100% F, and the highest one's 77% F and 23% Sn.", "By site, the lowest vibration's kinetic energy is 52% F2 and 48% F1.", "The structure's symmetry forbids piezoelectricity.", "The remaining notes are on the crystal's structure and ground state.", "The crystal lies 9 meV per atom above another structure of this formula, one from our own calculations in space group C2/m."], "on_the_method": {"known_error": "In our tests against measurements, in r²SCAN, electronic permittivities under 5, in transition metals' compounds, were typically 10% off (4 crystals)."}}, "run_times": {"this_property": ["r²SCAN DFPT Γ-point phonons, permittivity and Born charges with their ground state (18 atoms, 75 k-points, further k-points of its own for the field's response): 35 s on 16 vCPUs (AMD EPYC)."]}}